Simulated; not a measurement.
{"formula": "Sc2Fe2B2C", "space_group": "C2/m", "property": "electric field gradients and quadrupole couplings", "method": {"name": "r²SCAN", "program": "dft", "known_error": "In our tests on 74 crystals, none a known magnet or with a U, 83 quadrupole couplings lay typically 10% from the measured ones, but small ones can be far off, and in four salts with nearly degenerate d orbitals Fe's Mössbauer splittings were mostly 1.6 to 3 times too large."}, "notes": ["The gradients are for atoms at rest. Vzz is the tensor's principal value of largest size. A coupling is the size of eQVzz/h, for the isotope's tabulated quadrupole moment Q (Stone, IAEA, INDC(NDS)-0833, 2021).", "The gradients are those of the magnetic state, whose order, uneven filling of the orbitals or slight distortion can give a site a gradient or an asymmetry that the structure's symmetry forbids. Where it makes a site's atoms differ, the largest is given. An NQR line leaves out the hyperfine field of that order, which would split it.", "The remaining notes are on the crystal's structure and ground state.", "r²SCAN puts the magnetic metals Cr, Fe and Co too low in energy beside many of their compounds, so one that has been made can seem unstable, most of all where that element is among its competing phases."], "caution": "Some of these results are doubtful; see the notes after them.", "structure": {"cell": {"a": 9.807, "b": 3.408, "c": 6.045, "beta": 127.53}, "sites": [["Sc", "4i", 0.4358, 0, 0.6856], ["Fe", "4i", 0.2095, 0, 0.1034], ["B", "4i", 0.1708, 0, 0.7309], ["C", "2a", 0, 0, 0]], "relaxed_in": "r²SCAN", "starting_structure": "a calculated one from the Alexandria database"}, "values": {"sites": {"Sc": {"Vzz_1e21_V_per_m2": -1.63, "asymmetry": 0.5, "isotope": "45Sc", "quadrupole_coupling_size_MHz": 8.65, "highest_NQR_line_MHz": 1.8}, "Fe": {"Vzz_1e21_V_per_m2": -1.82, "asymmetry": 0.58}, "B": {"Vzz_1e21_V_per_m2": -1.19, "asymmetry": 0.95, "Vzz_axis": "along b", "isotope": "11B", "quadrupole_coupling_size_MHz": 1.16, "highest_NQR_line_MHz": 0.665}, "C": {"Vzz_1e21_V_per_m2": -2.32, "asymmetry": 0.68}}}, "ground_state": {"method": "r²SCAN", "program": "dft", "energy_above_hull_meV_per_atom": 134, "magnetic_order": "antiferromagnetic", "kind_of_order_is_decided_in_this_method": false}, "notes_on_the_results": {"notes": ["By Löwdin's projections, B's p orbital along the axis of Vzz holds 1.00 electrons, and the two across it 0.86 each on average. These counts move charge from anions to cations, so they compare only between sites with like neighbours, and to about 0.03 electron. In our tests an imbalance of under 0.2 electron followed the gradient poorly.", "At Sc, Fe and C, a coarser mesh of k-points may change the gradient by up to a quarter, or by 0.04 × 10²¹ V/m² where it is small.", "Where the asymmetry is near 1, Vzz's sign and axis say little.", "The remaining notes are on the crystal's structure and ground state.", "The magnetic order is undecided, since the lowest states are too close to rank with confidence. DFT often gives a metal weak moments that the real one lacks, so this one's may not be real."]}, "run_times": {"this_property": ["r²SCAN single point with electric field gradients, 2 runs (14 atoms, spin-polarised): 63 s (550 k-points) and 1.8 min (1,152 k-points) on 16 vCPUs (AMD EPYC).", "r²SCAN single point (14 atoms, 600 k-points, spin-polarised): 97 s on 16 vCPUs (AMD EPYC).", "Together these used 71 vCPU-minutes."]}}